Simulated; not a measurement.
{"step": "Ru(dmbd)(CO)* → Ru(dmbd)* + CO*", "abbreviations": {"dmbd": "2,3-dimethylbutadiene, C6H10"}, "face": "CsCl-type RuSi(110)", "about": "Part of a network of reactions for the thermal atomic layer deposition of RuSi on itself. The slab was cut from the crystal at rev-vdW-DF2's lattice (a = 2.931 Å), and is 6.3 Å thick, with its lowest 50% of atoms held and Ru and Si outermost. In rev-vdW-DF2 it had the lowest surface energy of 8 endings of 5 low-index faces that aren't polar, each in its smallest cell, at chemical potentials midway between those of the film's equilibria with its two neighbouring solids. In rev-vdW-DF2's tests of this slab with Cl, CO and an adatom, a finer k-mesh than the energies' moved an energy of adsorption by up to 0.03 eV (1.5%), a wider cell (where the site was the same) by 0.02 eV (1.1%), and more held layers by 0.04 eV (2.2%), where the percentages are of those energies' mean size. The film is taken to be this form of the crystal, though it may grow in another, or be amorphous.", "method": "Plane-wave PAW DFT in our DFT code. rev-vdW-DF2 made the structures and vibrations, from starts that learned potentials proposed, and r²SCAN+rVV10, optB88-vdW and RPBE are single points on those structures. optB88-vdW is close kin to rev-vdW-DF2, so their agreement shows little, and RPBE has no dispersion, so it binds large fragments too weakly. A star marks what is adsorbed. Each fragment is alone in its cell on a clean face, where a film that grows is crowded and rough. Energies are electronic, with no zero-point energy unless they say so. The slab is Ru32Si32, with its lowest 32 atoms held, in a cell of 0.97 nm² by 25 Å, with a dipole correction. Its k-mesh is 2×2 shifted for structures and 3×3 for energies, which are extrapolated from a Gaussian smearing of 0.2 eV. Each energy had a search for lower electronic states. rev-vdW-DF2's also tested for a magnet, and the other methods have spin only where it found one. Wavenumbers are with the slab held still, so by the reduced mass the stretch of a bond to one of its atoms is too low, by up to about half where that atom is much the lighter. Reactants and products are each at their lowest found, and apart, from runs that aren't among those timed here. Atoms count as bonded within 1.22 times the sum of their covalent radii plus 0.1 Å, and hollows of different stacking aren't told apart.", "search": "The learned potential PET-MAD began 18 scans and 40 guesses with the bonds half made, and refined the lowest, which it also tried at 24 other places. Another learned potential climbed from 32 copies of the lowest tops. DFT tried 1 of the lowest paths, and a lower one may exist. Moves between sites and conformers are taken to be faster than the step. One calculator jumped between all these structures, which is the likely cause of any warning on its trajectory's energy.", "known_errors": ["Against 15 barriers of small molecules on Ru, Rh, Ir and NiAl, derived from measurements (three are those of functionals that match molecular beams, one of them RPBE), the mean absolute error was 0.41 eV (46% of the mean size) in rev-vdW-DF2, 0.50 (55%) in r²SCAN+rVV10, 0.35 (39%) in optB88-vdW and 0.16 (18%) in RPBE. On average rev-vdW-DF2 put the 7 from the gas 0.56 eV (77%) too low, the 5 splittings on the surface 0.29 eV (31%) too low and the 3 recombinations 0.28 eV (22%) too high. In rev-vdW-DF2, 29 differences between them of over 0.2 eV (0.87 on average) were 58% off, and 86% had the right sign. So rev-vdW-DF2 missed our pass mark (0.2 eV and 25%, with differences under 50% off and 85% right in sign). RPBE met it. Trends between faces are barely tested. No measured case had a halogen, a precursor or a large ligand, or was on Mo or a silicide.", "In all 26 whole reactions that were checked against tabulated enthalpies (of metal halides, carbonyls and RuO₄), all four methods put the way from the gaseous precursor to the film too far uphill, by a mean 1.6 to 1.9 eV a molecule (47% to 57% of the mean size). Their spread doesn't show this error, and how it's shared among the steps is unknown.", "A random 162 steps were searched again on PET-MAD alone, about three times as hard and from another seed. In rev-vdW-DF2 its top was over 0.1 eV lower (about 14% of a typical barrier) in 24, and that much higher in 11. Only 10 of the lower ones were converged saddles that lead to the products, and those were at most 0.5 eV lower.", "As a test of the program alone, VASP made r²SCAN+rVV10 single points on the same structures for 1099 steps of smaller fragments without spin. Its barriers differed from our DFT code's by a mean 0.004 eV (0.6% of their mean size), and by at most 0.03."], "outcome": "The top is a saddle that was converged on DFT's forces, with a negative curvature along its mode. DFT relaxations from its two sides gave the structures before and after it. Those could stop at 0.05 eV/Å, so either may be a shelf and no true minimum.", "top_above_the_reactants_eV": {"rev-vdW-DF2": 0.6, "r²SCAN+rVV10": 0.64, "optB88-vdW": 0.56, "RPBE": 0.7, "range": "0.14 eV, 22% of their mean size (0.08 eV without RPBE)"}, "reaction_energy_eV": {"rev-vdW-DF2": 0.16, "r²SCAN+rVV10": 0.13, "optB88-vdW": 0.11, "RPBE": 0.12, "range": "0.05 eV, 38% of their mean size (0.05 eV without RPBE)", "signs": "agree"}, "rates": {"about": "By transition-state theory, at kT/h over the highest in free energy of the top and the two sides, with no tunnelling, diffusion or count of equivalent paths. Where two fragments meet, a constant is per site, and is to be multiplied by both coverages. The adsorbate's atoms vibrate harmonically on a rigid slab, with imaginary modes and those under 50 cm⁻¹ raised to that, which understates the entropy of what is loosely bound.", "°C": [200, 300, 400], "forward": {"rev-vdW-DF2_zero_point_change_to_the_top_eV": -0.02, "rev-vdW-DF2_prefactor_over_the_top_at_300_°C_per_s": "3.7e+12", "log10_rate_constant_per_s": {"rev-vdW-DF2": [6.4, 7.5, 8.2], "r²SCAN+rVV10": [6.0, 7.1, 8.0], "optB88-vdW": [6.8, 7.8, 8.6], "RPBE": [5.3, 6.6, 7.5], "range": [1.5, 1.2, 1.1], "range_without_RPBE": [0.8, 0.7, 0.6]}}, "backward": {"rev-vdW-DF2_zero_point_change_to_the_top_eV": 0.0, "rev-vdW-DF2_prefactor_over_the_top_at_300_°C_per_s": "9.0e+11", "log10_rate_constant_per_s": {"rev-vdW-DF2": [7.2, 8.1, 8.6], "r²SCAN+rVV10": [6.5, 7.4, 8.1], "optB88-vdW": [7.1, 8.0, 8.6], "RPBE": [5.7, 6.8, 7.6], "range": [1.5, 1.3, 1.0], "range_without_RPBE": [0.7, 0.7, 0.5]}}}, "in_rev-vdW-DF2": {"apart": {"Ru(dmbd)(CO)*": "Ru to 2 Ru and 2 Si; C to 1 Ru", "Ru(dmbd)*": "Ru to 2 Ru and 2 Si", "CO*": "C to 1 Ru"}, "along_the_path": {"before": {"eV_against_the_top_on_the_structures_mesh": -0.53, "parting_Ru1–C18_Å": 2.0, "bonded": "Ru to 2 Ru and 2 Si; C to 1 Ru"}, "top": {"eV_against_the_top_on_the_structures_mesh": 0.0, "parting_Ru1–C18_Å": 2.58, "bonded": "Ru to 2 Ru and 2 Si; C to 1 Ru"}, "after": {"eV_against_the_top_on_the_structures_mesh": -0.07, "parting_Ru1–C18_Å": 3.14, "bonded": "Ru to 2 Ru and 2 Si; C to 1 Ru"}}, "at_the_top": {"bonds_to_the_slab_Å": {"Ru1–Si(s)": [2.44, 2.44], "Ru1–Ru(s)": [2.55, 3.0], "C18–Ru(s)": [1.92]}, "own_bonds_Å": {"Ru1–C2": 2.17, "Ru1–C5": 2.19, "C2–C5": 1.44, "C5–C6": 1.5, "Ru1–C10": 2.19, "C5–C10": 1.44, "Ru1–C11": 2.17, "C10–C11": 1.44, "C10–C14": 1.5, "C18–O19": 1.17}, "bader_charge_e": -0.24, "bader_charges_e": {"Ru1": 0.18, "C2": -0.14, "C5": -0.07, "C6": 0.03, "C10": -0.07, "C11": -0.14, "C14": 0.03, "C18": 0.83, "O19": -1.13}, "work_function_eV": {"clean": 5.14, "with_it": 4.47}, "d_band_centre_of_the_bonded_atoms_when_clean_eV": -1.33, "largest_move_of_a_slab_atom_Å": 0.22, "wavenumbers_cm-1": "110i 47 61 67 102 108 116 161 177 180 194 215 315 318 354 365 417 429 435 435 478 483 577 709 748 757 894 918 928 966 972 983 1002 1003 1163 1246 1318 1357 1361 1388 1412 1422 1441 1446 1446 1459 1882 2922 2922 2991 2993 3021 3023 3025 3031 3100 3102", "structure_Å": "Ru1 0.00 0.00 1.75; C2 0.58 1.26 3.42; H3 1.21 2.13 3.24; H4 -0.31 1.47 4.01; C5 1.25 -0.01 3.55; C6 2.75 -0.08 3.62; H7 3.21 0.81 3.17; H8 3.17 -0.97 3.12; H9 3.06 -0.13 4.68; C10 0.42 -1.18 3.55; C11 -0.99 -0.97 3.42; H12 -1.49 -0.19 4.01; H13 -1.61 -1.85 3.24; C14 0.99 -2.57 3.62; H15 1.96 -2.67 3.12; H16 1.13 -2.85 4.68; H17 0.29 -3.30 3.17; C18 -2.10 1.49 1.97; O19 -2.49 1.77 3.03; Si(s) -1.32 -1.11 0.03; Si(s) 0.61 1.61 0.03; Ru(s) -2.02 1.43 0.05; Ru(s) 1.41 -0.99 -0.13"}}, "run_times": ["a search for a fragment's poses with the learned potential PET-MAD (83 atoms): 517 s on 16 vCPUs (AMD EPYC).", "a search for a step's saddles with the learned potential PET-MAD (83 atoms): 1,637 s on 16 vCPUs (Intel Xeon).", "rev-vdW-DF2 search for a saddle and its ends in our DFT code, with the learned potential PET-MAD choosing the steps (83 atoms): 370 s on 16 vCPUs (AMD EPYC).", "rev-vdW-DF2 relaxation of a slab in our DFT code (64 atoms): 22 s on 16 vCPUs (AMD EPYC).", "rev-vdW-DF2 single point on a slab in our DFT code, with a search for lower electronic states, 3 runs (64 to 83 atoms): 13 to 324 s each on 16 vCPUs (AMD EPYC, Intel Xeon).", "r²SCAN+rVV10 single point on a slab in our DFT code, with a search for lower electronic states, 2 runs (64 to 83 atoms): 79 to 99 s each on 16 vCPUs (AMD EPYC).", "optB88-vdW single point on a slab in our DFT code, with a search for lower electronic states, 2 runs (64 to 83 atoms): 22 to 54 s each on 16 vCPUs (AMD EPYC).", "RPBE single point on a slab in our DFT code, with a search for lower electronic states, 2 runs (64 to 83 atoms): 19 to 26 s each on 16 vCPUs (AMD EPYC).", "searches for saddles and their ends with a learned potential, and not DFT (83 atoms): 20 s on one shared H100.", "rev-vdW-DF2 force constants of an adsorbate by finite differences in our DFT code, 4 runs (83 atoms): 294 to 602 s each on 16 vCPUs (AMD EPYC, Intel Xeon)."]}